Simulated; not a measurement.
{"formula": "Ca4ZrTi3Si4O20", "space_group": "P-1", "property": "infrared spectrum", "method": {"name": "r²SCAN, from the harmonic vibrations at Γ and the Born charges", "program": "dft", "known_error": "In our tests of r²SCAN on 200 measured infrared and Raman lines of 41 crystals, half of the frequencies were within 1.6% and nine in ten within 7%, soft ones worst, but no intensity was compared with a measurement."}, "notes": ["By symmetry, the optical modes are 45Ag, seen in Raman spectra alone; and 48Au, seen in infrared spectra alone.", "Only a few kinds of bond are examined in naming a mode's motion, so it may also stretch others.", "The lines are at their harmonic, transverse frequencies. Stability away from Γ wasn't calculated. Intensities are areas, averaged over directions and for a mole of the formula as it's written. A relative one has the largest as 100, and is null where symmetry forbids the line. Only the main shares of the kinetic energy are given.", "The remaining notes are on the crystal's structure and ground state.", "In a wide-gap oxide of Ti, V, Nb, Ta, Mo or W, the gap in r²SCAN is typically 0 to 15% below the measured edge of absorption, by our tests."], "values": {"infrared_active_lines": 48, "strongest_line_cm-1": 472, "its_intensity_km_per_mol": 7209, "total_intensity_km_per_mol": 41700, "highest_polar_longitudinal_frequency_cm-1": 1020, "lines": [{"frequency_cm-1": 75, "symmetry": "Au", "relative_intensity": 3, "raman_active": false, "kinetic_energy": "Ca 62%, O 18%"}, {"frequency_cm-1": 79, "symmetry": "Ag", "relative_intensity": null, "raman_active": true, "kinetic_energy": "Ca 70%, O 21%"}, {"frequency_cm-1": 86, "symmetry": "Ag", "relative_intensity": null, "raman_active": true, "kinetic_energy": "Ca 65%, O 20%"}, {"frequency_cm-1": 90, "symmetry": "Au", "relative_intensity": 4, "raman_active": false, "kinetic_energy": "Ca 64%, O 15%"}, {"frequency_cm-1": 93, "symmetry": "Ag", "relative_intensity": null, "raman_active": true, "kinetic_energy": "O 41%, Ca 26%, Ti 19%"}, {"frequency_cm-1": 97, "symmetry": "Au", "relative_intensity": 2, "raman_active": false, "kinetic_energy": "O 38%, Ti 17%, Ca 17%"}, {"frequency_cm-1": 129, "symmetry": "Ag", "relative_intensity": null, "raman_active": true, "kinetic_energy": "O 40%, Ca 36%, Ti 17%"}, {"frequency_cm-1": 139, "symmetry": "Au", "relative_intensity": 34, "raman_active": false, "kinetic_energy": "Ti 36%, Zr 25%, O 20%"}, {"frequency_cm-1": 144, "symmetry": "Au", "relative_intensity": 3, "raman_active": false, "kinetic_energy": "Ca 36%, O 26%, Zr 25%"}, {"frequency_cm-1": 147, "symmetry": "Ag", "relative_intensity": null, "raman_active": true, "kinetic_energy": "O 60%, Ca 23%, Si 16%"}, {"frequency_cm-1": 153, "symmetry": "Au", "relative_intensity": 3, "raman_active": false, "kinetic_energy": "O 49%, Zr 18%, Ti 16%"}, {"frequency_cm-1": 161, "symmetry": "Ag", "relative_intensity": null, "raman_active": true, "kinetic_energy": "O 51%, Ca 23%"}, {"frequency_cm-1": 166, "symmetry": "Au", "relative_intensity": 2, "raman_active": false, "kinetic_energy": "O 48%, Ca 16%, Zr 16%"}, {"frequency_cm-1": 174, "symmetry": "Au", "relative_intensity": 12, "raman_active": false, "kinetic_energy": "O 55%, Ti 22%"}, {"frequency_cm-1": 178, "symmetry": "Ag", "relative_intensity": null, "raman_active": true, "kinetic_energy": "O 60%, Ca 26%"}, {"frequency_cm-1": 193, "symmetry": "Ag", "relative_intensity": null, "raman_active": true, "kinetic_energy": "O 79%", "motion": "turns SiO₄ groups"}, {"frequency_cm-1": 205, "symmetry": "Au", "relative_intensity": 18, "raman_active": false, "kinetic_energy": "Ca 52%, O 32%"}, {"frequency_cm-1": 216, "symmetry": "Ag", "relative_intensity": null, "raman_active": true, "kinetic_energy": "O 79%", "motion": "turns SiO₄ groups"}, {"frequency_cm-1": 218, "symmetry": "Au", "relative_intensity": 22, "raman_active": false, "kinetic_energy": "O 70%, Ti 16%"}, {"frequency_cm-1": 224, "symmetry": "Au", "relative_intensity": 4, "raman_active": false, "kinetic_energy": "O 48%, Ca 36%"}, {"frequency_cm-1": 226, "symmetry": "Ag", "relative_intensity": null, "raman_active": true, "kinetic_energy": "Ca 79%, O 19%"}, {"frequency_cm-1": 235, "symmetry": "Ag", "relative_intensity": null, "raman_active": true, "kinetic_energy": "Ca 57%, O 21%, Ti 15%"}, {"frequency_cm-1": 239, "symmetry": "Au", "relative_intensity": 1, "raman_active": false, "kinetic_energy": "O 59%, Zr 17%"}, {"frequency_cm-1": 248, "symmetry": "Ag", "relative_intensity": null, "raman_active": true, "kinetic_energy": "O 59%, Ti 23%, Ca 15%"}, {"frequency_cm-1": 253, "symmetry": "Au", "relative_intensity": 6, "raman_active": false, "kinetic_energy": "O 59%, Ti 15%, Ca 15%"}, {"frequency_cm-1": 260, "symmetry": "Ag", "relative_intensity": null, "raman_active": true, "kinetic_energy": "O 59%, Si 17%, Ca 16%"}, {"frequency_cm-1": 263, "symmetry": "Au", "relative_intensity": 3, "raman_active": false, "kinetic_energy": "O 50%, Ca 23%, Ti 21%"}, {"frequency_cm-1": 265, "symmetry": "Au", "relative_intensity": 2, "raman_active": false, "kinetic_energy": "O 53%, Ca 17%"}, {"frequency_cm-1": 273, "symmetry": "Au", "relative_intensity": 2, "raman_active": false, "kinetic_energy": "O 74%"}, {"frequency_cm-1": 274, "symmetry": "Ag", "relative_intensity": null, "raman_active": true, "kinetic_energy": "O 76%, Ti 17%"}, {"frequency_cm-1": 284, "symmetry": "Au", "relative_intensity": 12, "raman_active": false, "kinetic_energy": "O 45%, Ca 19%, Zr 18%"}, {"frequency_cm-1": 288, "symmetry": "Ag", "relative_intensity": null, "raman_active": true, "kinetic_energy": "Ca 58%, O 37%"}, {"frequency_cm-1": 291, "symmetry": "Au", "relative_intensity": 8, "raman_active": false, "kinetic_energy": "O 72%"}, {"frequency_cm-1": 297, "symmetry": "Au", "relative_intensity": 46, "raman_active": false, "kinetic_energy": "Ti 46%, O 39%"}, {"frequency_cm-1": 300, "symmetry": "Ag", "relative_intensity": null, "raman_active": true, "kinetic_energy": "O 79%, Si 19%", "motion": "turns SiO₄ groups"}, {"frequency_cm-1": 302, "symmetry": "Au", "relative_intensity": 24, "raman_active": false, "kinetic_energy": "O 75%"}, {"frequency_cm-1": 314, "symmetry": "Ag", "relative_intensity": null, "raman_active": true, "kinetic_energy": "O 88%", "motion": "turns SiO₄ groups"}, {"frequency_cm-1": 316, "symmetry": "Au", "relative_intensity": 0, "raman_active": false, "kinetic_energy": "Ca 43%, O 27%, Ti 20%"}, {"frequency_cm-1": 320, "symmetry": "Au", "relative_intensity": 32, "raman_active": false, "kinetic_energy": "O 43%, Ti 41%"}, {"frequency_cm-1": 322, "symmetry": "Ag", "relative_intensity": null, "raman_active": true, "kinetic_energy": "O 70%"}, {"frequency_cm-1": 330, "symmetry": "Ag", "relative_intensity": null, "raman_active": true, "kinetic_energy": "O 64%, Si 20%"}, {"frequency_cm-1": 331, "symmetry": "Au", "relative_intensity": 5, "raman_active": false, "kinetic_energy": "O 79%", "motion": "turns SiO₄ groups"}, {"frequency_cm-1": 333, "symmetry": "Ag", "relative_intensity": null, "raman_active": true, "kinetic_energy": "O 53%, Ti 20%"}, {"frequency_cm-1": 341, "symmetry": "Ag", "relative_intensity": null, "raman_active": true, "kinetic_energy": "O 67%, Ti 18%"}, {"frequency_cm-1": 344, "symmetry": "Au", "relative_intensity": 3, "raman_active": false, "kinetic_energy": "O 60%, Ti 22%"}, {"frequency_cm-1": 352, "symmetry": "Ag", "relative_intensity": null, "raman_active": true, "kinetic_energy": "O 77%"}, {"frequency_cm-1": 353, "symmetry": "Au", "relative_intensity": 5, "raman_active": false, "kinetic_energy": "O 58%, Ca 19%, Ti 18%"}, {"frequency_cm-1": 363, "symmetry": "Au", "relative_intensity": 1, "raman_active": false, "kinetic_energy": "O 62%, Ti 18%"}, {"frequency_cm-1": 364, "symmetry": "Ag", "relative_intensity": null, "raman_active": true, "kinetic_energy": "O 53%, Ti 33%"}, {"frequency_cm-1": 380, "symmetry": "Ag", "relative_intensity": null, "raman_active": true, "kinetic_energy": "O 98%", "motion": "bends SiO₄ groups"}, {"frequency_cm-1": 398, "symmetry": "Ag", "relative_intensity": null, "raman_active": true, "kinetic_energy": "O 94%", "motion": "bends SiO₄ groups"}, {"frequency_cm-1": 399, "symmetry": "Au", "relative_intensity": 11, "raman_active": false, "kinetic_energy": "O 82%, Ti 16%", "motion": "bends SiO₄ groups"}, {"frequency_cm-1": 404, "symmetry": "Au", "relative_intensity": 5, "raman_active": false, "kinetic_energy": "O 92%", "motion": "bends SiO₄ groups"}, {"frequency_cm-1": 421, "symmetry": "Ag", "relative_intensity": null, "raman_active": true, "kinetic_energy": "O 95%", "motion": "bends SiO₄ groups"}, {"frequency_cm-1": 421, "symmetry": "Au", "relative_intensity": 2, "raman_active": false, "kinetic_energy": "O 80%", "motion": "bends SiO₄ groups"}, {"frequency_cm-1": 441, "symmetry": "Ag", "relative_intensity": null, "raman_active": true, "kinetic_energy": "O 86%", "motion": "bends SiO₄ groups"}, {"frequency_cm-1": 454, "symmetry": "Au", "relative_intensity": 1, "raman_active": false, "kinetic_energy": "O 91%", "motion": "bends SiO₄ groups"}, {"frequency_cm-1": 472, "symmetry": "Au", "relative_intensity": 100, "raman_active": false, "kinetic_energy": "O 77%, Si 17%", "motion": "stretches Ti–O"}, {"frequency_cm-1": 483, "symmetry": "Ag", "relative_intensity": null, "raman_active": true, "kinetic_energy": "O 86%"}, {"frequency_cm-1": 484, "symmetry": "Au", "relative_intensity": 0, "raman_active": false, "kinetic_energy": "O 76%, Si 16%", "motion": "bends SiO₄ groups"}, {"frequency_cm-1": 491, "symmetry": "Au", "relative_intensity": 7, "raman_active": false, "kinetic_energy": "O 76%, Si 19%", "motion": "bends SiO₄ groups"}, {"frequency_cm-1": 506, "symmetry": "Ag", "relative_intensity": null, "raman_active": true, "kinetic_energy": "O 73%, Si 17%", "motion": "bends SiO₄ groups"}, {"frequency_cm-1": 525, "symmetry": "Ag", "relative_intensity": null, "raman_active": true, "kinetic_energy": "O 76%, Si 17%"}, {"frequency_cm-1": 525, "symmetry": "Au", "relative_intensity": 0, "raman_active": false, "kinetic_energy": "O 77%, Si 17%", "motion": "bends SiO₄ groups"}, {"frequency_cm-1": 535, "symmetry": "Ag", "relative_intensity": null, "raman_active": true, "kinetic_energy": "O 79%, Si 20%", "motion": "bends SiO₄ groups"}, {"frequency_cm-1": 536, "symmetry": "Au", "relative_intensity": 0, "raman_active": false, "kinetic_energy": "O 65%, Si 24%", "motion": "bends SiO₄ groups"}, {"frequency_cm-1": 544, "symmetry": "Au", "relative_intensity": 0, "raman_active": false, "kinetic_energy": "O 70%, Si 26%", "motion": "bends SiO₄ groups"}, {"frequency_cm-1": 547, "symmetry": "Ag", "relative_intensity": null, "raman_active": true, "kinetic_energy": "O 72%, Si 23%", "motion": "bends SiO₄ groups"}, {"frequency_cm-1": 552, "symmetry": "Au", "relative_intensity": 5, "raman_active": false, "kinetic_energy": "O 70%, Si 20%", "motion": "bends SiO₄ groups"}, {"frequency_cm-1": 558, "symmetry": "Ag", "relative_intensity": null, "raman_active": true, "kinetic_energy": "O 74%, Si 23%", "motion": "bends SiO₄ groups"}, {"frequency_cm-1": 566, "symmetry": "Au", "relative_intensity": 3, "raman_active": false, "kinetic_energy": "O 71%, Si 15%", "motion": "bends SiO₄ groups"}, {"frequency_cm-1": 568, "symmetry": "Ag", "relative_intensity": null, "raman_active": true, "kinetic_energy": "O 77%, Si 20%", "motion": "bends SiO₄ groups"}, {"frequency_cm-1": 573, "symmetry": "Ag", "relative_intensity": null, "raman_active": true, "kinetic_energy": "O 77%, Si 16%", "motion": "bends SiO₄ groups"}, {"frequency_cm-1": 581, "symmetry": "Au", "relative_intensity": 6, "raman_active": false, "kinetic_energy": "O 51%, Ti 39%"}, {"frequency_cm-1": 727, "symmetry": "Au", "relative_intensity": 1, "raman_active": false, "kinetic_energy": "O 83%", "motion": "stretches Ti–O"}, {"frequency_cm-1": 729, "symmetry": "Ag", "relative_intensity": null, "raman_active": true, "kinetic_energy": "O 81%", "motion": "stretches Ti–O"}, {"frequency_cm-1": 751, "symmetry": "Ag", "relative_intensity": null, "raman_active": true, "kinetic_energy": "O 88%", "motion": "stretches Ti–O"}, {"frequency_cm-1": 832, "symmetry": "Au", "relative_intensity": 62, "raman_active": false, "kinetic_energy": "O 57%, Si 42%", "motion": "stretches Si–O antisymmetrically"}, {"frequency_cm-1": 835, "symmetry": "Ag", "relative_intensity": null, "raman_active": true, "kinetic_energy": "O 58%, Si 42%", "motion": "stretches Si–O antisymmetrically"}, {"frequency_cm-1": 845, "symmetry": "Au", "relative_intensity": 10, "raman_active": false, "kinetic_energy": "O 64%, Si 35%", "motion": "stretches Si–O antisymmetrically"}, {"frequency_cm-1": 851, "symmetry": "Ag", "relative_intensity": null, "raman_active": true, "kinetic_energy": "O 61%, Si 39%", "motion": "stretches Si–O antisymmetrically"}, {"frequency_cm-1": 864, "symmetry": "Au", "relative_intensity": 17, "raman_active": false, "kinetic_energy": "O 76%, Si 23%", "motion": "stretches Si–O"}, {"frequency_cm-1": 871, "symmetry": "Au", "relative_intensity": 16, "raman_active": false, "kinetic_energy": "O 72%, Si 27%", "motion": "stretches Si–O"}, {"frequency_cm-1": 874, "symmetry": "Ag", "relative_intensity": null, "raman_active": true, "kinetic_energy": "O 82%, Si 18%", "motion": "stretches Si–O"}, {"frequency_cm-1": 890, "symmetry": "Ag", "relative_intensity": null, "raman_active": true, "kinetic_energy": "O 88%", "motion": "stretches Si–O"}, {"frequency_cm-1": 891, "symmetry": "Au", "relative_intensity": 23, "raman_active": false, "kinetic_energy": "O 76%, Si 24%", "motion": "stretches Si–O"}, {"frequency_cm-1": 893, "symmetry": "Au", "relative_intensity": 28, "raman_active": false, "kinetic_energy": "O 69%, Si 30%", "motion": "stretches Si–O antisymmetrically"}, {"frequency_cm-1": 903, "symmetry": "Ag", "relative_intensity": null, "raman_active": true, "kinetic_energy": "O 76%, Si 24%", "motion": "stretches Si–O"}, {"frequency_cm-1": 913, "symmetry": "Au", "relative_intensity": 20, "raman_active": false, "kinetic_energy": "O 70%, Si 30%", "motion": "stretches Si–O"}, {"frequency_cm-1": 928, "symmetry": "Ag", "relative_intensity": null, "raman_active": true, "kinetic_energy": "O 66%, Si 34%", "motion": "stretches Si–O antisymmetrically"}, {"frequency_cm-1": 983, "symmetry": "Ag", "relative_intensity": null, "raman_active": true, "kinetic_energy": "O 70%, Si 29%", "motion": "stretches Si–O antisymmetrically"}, {"frequency_cm-1": 990, "symmetry": "Au", "relative_intensity": 0, "raman_active": false, "kinetic_energy": "O 65%, Si 32%", "motion": "stretches Si–O antisymmetrically"}, {"frequency_cm-1": 1004, "symmetry": "Ag", "relative_intensity": null, "raman_active": true, "kinetic_energy": "O 67%, Si 29%", "motion": "stretches Si–O antisymmetrically"}]}, "structure": {"cell": {"a": 5.425, "b": 5.526, "c": 13.159, "alpha": 92.05, "beta": 92.8, "gamma": 106.16}, "sites": [["Ca", "2i", 0.0343, 0.6913, 0.372], ["Ca", "2i", 0.4828, 0.811, 0.1501], ["Zr", "1a", 0, 0, 0], ["Ti", "1h", 0.5, 0.5, 0.5], ["Ti", "2i", 0.2501, 0.2476, 0.2541], ["Si", "2i", 0.1946, 0.5588, 0.8676], ["Si", "2i", 0.3065, 0.9455, 0.62], ["O", "2i", 0.0901, 0.5037, 0.1937], ["O", "2i", 0.0954, 0.9541, 0.7047], ["O", "2i", 0.2185, 0.059, 0.1334], ["O", "2i", 0.2135, 0.3379, 0.9433], ["O", "2i", 0.2453, 0.6764, 0.5542], ["O", "2i", 0.2576, 0.8277, 0.932], ["O", "2i", 0.2901, 0.1719, 0.5461], ["O", "2i", 0.3023, 0.4417, 0.3771], ["O", "2i", 0.4003, 0.5462, 0.7816], ["O", "2i", 0.4125, 0.9919, 0.3172]], "relaxed_in": "r²SCAN", "starting_structure": "a calculated one from the Materials Project"}, "ground_state": {"method": "r²SCAN", "program": "dft", "energy_above_hull_meV_per_atom": 6, "magnetic_order": "none"}, "notes_on_the_results": {"notes": ["The Born charges, as means over directions and each element's atoms, are 2.45 for Ca, 5.95 for Zr, 5.81 for Ti, 3.59 for Si and −2.38 for O. A line's dipole needn't follow from the mean Born charges, since their principal values run from 4.54 to 8.18 for Zr, from 4.40 to 7.95 for Ti and from −6.10 to −1.12 for O."]}, "run_times": {"this_property": ["r²SCAN DFPT Γ-point phonons, permittivity and Born charges with their ground state (32 atoms, 30 k-points, further k-points of its own for the field's response): 7 s on one H100 GPU."]}}